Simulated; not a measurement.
{"material": "Pnma NiSi(001) on Pm-3m CoGa(110)", "family": "joints between two conductors", "design": {"substrate": "CoGa", "film": "NiSi", "fit": 1}, "method": "One abrupt interface between two stoichiometric slabs in vacuum, at 0 K, with the film strained to the substrate. Indices are on the axes of each space group's standard setting. Each crystal was relaxed beforehand in r²SCAN+rVV10 in VASP. The learned potential PET-MAD ranked its faces and endings, and with D3 chose the arrangement, and but for magnetic metals and some other magnets set the film's thinning and inner displacements and each slab's far face, which DFT holds as they are. r²SCAN+rVV10 in our DFT code (PAW, 480 eV, dipole correction) relaxed up to 6 Å on each side of the interface, and the same atoms of each slab alone, for up to three pairs of endings. The values are those of the pair with the highest work of separation less the cost of its two cuts, which is the potential's less what the bare slabs gain in DFT.", "check_against_measurements": {"summary": "The works were compared with published values for 30 pairs. The 6 pairs of solid elements, whose values rest on estimated surface energies, were 0.27 J/m² off (root mean square), but the 24 of a metal on a carbide, nitride or boride, mostly measured as liquid drops and then raised by 28% (the median by which the solid metals' calculated surface energies exceed their liquids' measured surface tensions), were 1.3 J/m² too high on average, and their differences hardly beat predicting none (1.15 against 1.26 J/m²). The work functions of 41 faces, nearly all of elements, were 0.31 eV off, and 0.11 eV too low on average. Works between other compounds, and the distance, are unchecked. About a fifth of the library was added after this comparison: most of its magnets, ordered alloys and semimetals, every crystal of over 24 atoms, and those with Pr, Nd or a noble gas.", "properties": {"work of separation": {"bar": "missed, with an error in a change of 1.18 J/m², against a bar of 0.45 and 1.44 for predicting no change", "least_change_taken_as_resolved": "1.45 J/m²"}, "contact potential": {"bar": "missed, with an error in a change of 0.41 eV, against a bar of 0.30 and 0.82 for predicting no change", "least_change_taken_as_resolved": "0.45 eV"}}}, "warnings": ["CoGa is taken to have no magnetic order, and so has no spin here, whether or not r²SCAN would give it a moment.", "Nothing tests how far the two crystals would react in time, or whether this interface could be grown. Other faces, endings or oxygen contents can give very different values."], "substrate": {"formula": "CoGa", "space_group": "Pm-3m", "lattice_lengths_A": [2.836, 2.836, 2.836], "face": "(110)", "cells_in_the_ending": 1, "outer_planes_before_relaxing": "CoGa, CoGa at 2.0 Å", "on_the_relaxed_bare_face": "each element's outermost atom lies at a depth of 0.0 Å for Ga and 0.3 Å for Co", "bare_work_function_eV": 4.99}, "film": {"formula": "NiSi", "space_group": "Pnma", "lattice_lengths_A": [5.109, 3.329, 5.567], "face": "(001)", "cells_in_the_ending": 1, "outer_planes_before_relaxing": "Si, Ni at 0.6 Å, Ni at 1.3 Å, Si at 1.9 Å", "on_the_relaxed_bare_face": "each element's outermost atom lies at a depth of 0.0 Å for Si and 0.6 Å for Ni", "note": "The lattice lengths are the unstrained crystal's, and the bare levels the strained film's.", "bare_work_function_eV": 4.55}, "fit": "2 cells of NiSi(001) on 3 of CoGa(110), with [100] along [1-11], in 34.1 Å² and 76 atoms; the film is strained by +4.3% and −3.9% in the plane and −1.0% along its normal", "values": {"work_of_separation_J_per_m2": 3.01, "shortest_distance_across_A": 2.26, "contact_potential_eV": -0.44}, "standard_errors": {}, "definitions": {"work_of_separation_J_per_m2": "The energy to part the interface into two relaxed slabs, with the film still strained.", "shortest_distance_across_A": "The shortest distance between an atom of the substrate and one of the film.", "contact_potential_eV": "The film's work function less the substrate's, on the bare faces that join."}, "search": ["the learned potential PET-MAD, with D3's dispersion, relaxed 32 placings, and has a work of separation of 3.29 J/m² for this one", "CoGa ends, before relaxing and in one cell of its face, in CoGa, CoGa at 2.0 Å", "NiSi ends, before relaxing and in one cell of its face, in Si, Ni at 0.6 Å, Ni at 1.3 Å, Si at 1.9 Å"], "other_endings": [], "bonding": "shortest distance across 2.26 Å (Si–Co, the film's atom first); contacts within 1.17 times their covalent radii and 0.7 Å of both atoms' shortest: Si–Co 11.7 per nm² at 2.26–2.46 Å, Si–Ga 5.9 per nm² at 2.41–2.47 Å, Ni–Ga 5.9 per nm² at 2.45–2.57 Å, Ni–Co 8.8 per nm² at 2.64–2.84 Å", "structure": {"cell_A": [[2.836, 4.01, 0.0], [-5.672, 4.01, 0.0], [0.0, 0.0, 38.4]], "symbols": "Co Ga Co Ga Co Ga Co Ga Co Ga Co Ga Co Ga Co Ga Co Ga Co Ga Co Ga Co Ga Co Ga Co Ga Co Ga Co Ga Co Ga Co Ga Si Ni Ni Si Si Ni Ni Si Si Ni Ni Si Si Ni Ni Si Si Ni Ni Si Si Ni Ni Si Si Ni Ni Si Si Ni Ni Si Si Ni Ni Si Si Ni Ni Si", "substrate_atoms": 36, "positions_from_the_learned_potential_A": [[-2.84, 6.02, 7.41], [-1.42, 4.01, 7.12], [-2.84, 4.01, 9.33], [-1.42, 6.01, 9.3], [-2.84, 6.02, 11.31], [-1.42, 4.01, 11.29], [-2.84, 4.01, 13.29], [-1.42, 6.02, 13.29], [-2.85, 6.02, 15.28], [-1.39, 4.02, 15.27], [-2.89, 3.99, 17.16], [-1.44, 5.89, 17.29], [-0.0, 2.01, 7.41], [-4.26, 4.01, 7.12], [-2.84, 8.02, 9.33], [-4.25, 6.01, 9.3], [0.0, 2.0, 11.31], [-4.25, 4.01, 11.29], [2.83, 4.01, 13.31], [-4.25, 6.02, 13.29], [0.03, 2.01, 15.27], [-4.3, 4.0, 15.3], [-5.64, 4.03, 17.5], [-4.19, 6.05, 17.36], [-0.0, 6.02, 7.41], [1.42, 4.01, 7.12], [-0.0, 4.01, 9.33], [-1.42, 2.0, 9.3], [0.0, 6.02, 11.31], [1.42, 4.01, 11.29], [0.01, 4.01, 13.29], [-1.41, 2.01, 13.29], [-0.0, 6.01, 15.24], [1.43, 4.02, 15.36], [0.07, 4.05, 17.42], [-1.39, 2.13, 17.18], [0.05, 3.12, 31.28], [2.29, 3.28, 31.02], [0.89, 1.3, 30.38], [-1.37, 1.11, 29.99], [1.86, 2.68, 28.85], [-0.42, 2.46, 28.4], [1.01, 4.48, 27.73], [0.47, 0.71, 27.2], [0.05, 3.13, 26.2], [2.35, 3.37, 25.66], [0.93, 1.37, 25.0], [-1.36, 1.13, 24.46], [1.88, 2.69, 23.44], [-0.43, 2.48, 22.92], [1.01, 4.5, 22.28], [0.44, 0.67, 21.76], [0.06, 3.22, 20.75], [-3.18, 7.25, 20.17], [0.7, 1.46, 19.57], [1.32, 4.85, 19.21], [-2.79, 5.13, 31.28], [-0.55, 5.29, 31.02], [-1.95, 3.3, 30.38], [-4.21, 3.12, 29.99], [-0.98, 4.68, 28.85], [-3.26, 4.46, 28.4], [-1.83, 6.48, 27.73], [-2.37, 2.71, 27.2], [-2.78, 5.14, 26.2], [-0.48, 5.38, 25.66], [-1.9, 3.37, 25.0], [-4.2, 3.13, 24.46], [-0.97, 4.72, 23.47], [-3.25, 4.45, 22.88], [-1.84, 6.45, 22.27], [-2.39, 2.69, 21.66], [-2.82, 5.07, 20.67], [-0.65, 5.48, 20.07], [-1.73, 3.24, 19.44], [-3.96, 3.53, 19.1]], "relaxed_positions_A": [[-2.84, 6.02, 7.41], [-1.42, 4.01, 7.12], [-2.84, 4.01, 9.33], [-1.42, 6.01, 9.3], [-2.84, 6.02, 11.31], [-1.42, 4.01, 11.29], [-2.84, 4.01, 13.3], [-1.42, 6.02, 13.3], [-2.86, 6.01, 15.3], [-1.39, 4.02, 15.28], [-2.91, 3.98, 17.18], [-1.44, 5.87, 17.32], [-0.0, 2.01, 7.41], [-4.26, 4.01, 7.12], [-2.84, 8.02, 9.33], [-4.25, 6.01, 9.3], [0.0, 2.0, 11.31], [-4.25, 4.01, 11.29], [2.83, 4.01, 13.32], [-4.25, 6.02, 13.3], [0.04, 2.01, 15.29], [-4.3, 4.0, 15.32], [-5.63, 4.05, 17.51], [-4.18, 6.06, 17.43], [-0.0, 6.02, 7.41], [1.42, 4.01, 7.12], [-0.0, 4.01, 9.33], [-1.42, 2.0, 9.3], [0.0, 6.02, 11.31], [1.42, 4.01, 11.29], [0.01, 4.01, 13.3], [-1.41, 2.01, 13.3], [0.0, 6.02, 15.26], [1.44, 4.02, 15.36], [0.11, 4.08, 17.35], [-1.37, 2.17, 17.22], [0.04, 3.12, 31.37], [2.27, 3.28, 31.12], [0.87, 1.29, 30.48], [-1.39, 1.11, 30.09], [1.85, 2.67, 28.94], [-0.44, 2.45, 28.49], [0.99, 4.47, 27.83], [0.45, 0.7, 27.3], [0.04, 3.13, 26.3], [2.34, 3.37, 25.76], [0.92, 1.37, 25.1], [-1.38, 1.12, 24.56], [1.87, 2.69, 23.53], [-0.44, 2.47, 23.01], [0.98, 4.48, 22.38], [0.42, 0.66, 21.81], [0.06, 3.2, 20.83], [-3.2, 7.25, 20.21], [0.7, 1.42, 19.66], [1.28, 4.83, 19.21], [-2.8, 5.12, 31.37], [-0.56, 5.28, 31.12], [-1.96, 3.3, 30.48], [-4.22, 3.11, 30.09], [-0.99, 4.68, 28.94], [-3.28, 4.46, 28.49], [-1.84, 6.48, 27.83], [-2.38, 2.71, 27.3], [-2.8, 5.13, 26.3], [-0.5, 5.38, 25.76], [-1.92, 3.37, 25.1], [-4.21, 3.13, 24.56], [-0.99, 4.71, 23.54], [-3.27, 4.44, 22.97], [-1.86, 6.45, 22.34], [-2.39, 2.69, 21.73], [-2.83, 5.07, 20.73], [-0.65, 5.49, 20.17], [-1.75, 3.24, 19.53], [-3.97, 3.52, 19.12]], "largest_force_eV_per_A": 0.019}, "run_times": ["structure search with the learned potential PET-MAD and D3 (76 atoms): 94 s on 16 vCPUs (AMD EPYC).", "r²SCAN+rVV10 relaxation of a slab in our DFT code, 3 runs (36 to 76 atoms): 26 to 95 s each on 16 vCPUs (AMD EPYC, Intel Xeon).", "r²SCAN+rVV10 single point of a slab in our DFT code, 3 runs (36 to 76 atoms): 49 to 204 s each on 16 vCPUs (AMD EPYC)."]}